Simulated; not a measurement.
{"material": "LaScO₃/Sr₀.₅Pb₀.₅ZrO₃ on Sr₀.₅Pb₀.₅ZrO₃(001)", "family": "junctions of perovskite oxides", "design": {"substrate": "Sr0.5Pb0.5ZrO3", "face": "001", "first": "LaScO3", "second": "Sr0.5Pb0.5ZrO3"}, "junction": "LaScO₃/Sr₀.₅Pb₀.₅ZrO₃ on Sr₀.₅Pb₀.₅ZrO₃(001)", "structure": "perovskite", "substrate": "Sr₀.₅Pb₀.₅ZrO₃", "face": "(001)", "method": {"program": "dft", "version": "0.2.0 for most permittivities and relaxations of superlattices", "settings": "PAW at 520 eV. Each layer is relaxed in r²SCAN as a strained bulk crystal. Its band edges are those of a dielectric-dependent hybrid, which is PBE0 with its share of exact exchange set once to the inverse of the layer's electronic permittivity in r²SCAN. r²SCAN adds the shifts from a finer k-mesh and from spin–orbit coupling. The potentials at the atoms of an r²SCAN superlattice line up the two layers, whose middles are held while the interfaces relax, and the barriers are the mean of its two interfaces'."}, "check_against_measurements": {"summary": "The barrier for holes was compared with five measured junctions (Schafranek et al., 2011; Treske et al., 2015; Baniecki et al., 2017; Kim et al., 2019; Hoffmann et al., 2026), which are too few for a verdict. Two of the five are photoemission values that their authors think 0.3 and 0.4 eV too small, and two more junctions were left out since laboratories disagree. Its mean error was 0.58 eV in a value, more than the measured values' mean size of 0.34 eV, and 0.43 eV in a change between two junctions, which beats predicting no change (0.73 eV) only through one of the five. Two barriers calculated as 1.1 eV were measured as 0.16 and 0.30 eV, and one calculated as −0.54 eV as 0.15 eV. HSE06, which hadn't been chosen beforehand, did better on the same five, with 0.37 eV in a value and 0.16 eV in a change. The barrier for electrons did worse than predicting no change, with a mean error of 1.2 eV on six junctions, whose values were derived from valence offsets and gaps, or from tunnelling fits that their authors call underestimates (Kim et al., 2017 and 2019; Cho et al., 2021). Alloys and the gaps are unchecked.", "properties": {"barrier for holes": {"bar": "missed, with too few cases, an error in a change of 0.43 eV, against a bar of 0.35 and 0.73 for predicting no change, and an error in a value of 0.58 eV, against a bar of 0.17", "least_change_taken_as_resolved": "0.75 eV"}}, "failed": {"barrier for electrons": "an error in a change of 0.83 eV, against a bar of 0.13 and 0.27 for predicting no change"}}, "warnings": "An alloy is one small ordered cell, the interfaces are undoped, and the atoms don't vibrate. Whether a layer could be grown, or would relax its strain, separate or take another structure, is untested. Each bulk layer keeps a centre of inversion, so a ferroelectric is calculated unpolarised. The superlattice's free planes can polarise. In five junctions with a titanate, barring their moves in the plane changed the r²SCAN line-up by up to 0.05 eV. Relaxed in the DFT code's r²SCAN, eleven alloys' lattice constants lay from 0.1% below to 0.8% above the interpolated ones, so an alloy's strains can be out by that much. Two B cations in equal amounts are in rock-salt order, whose gap may be far from a random alloy's. The layers share an AO plane at one interface and a BO₂ plane at the other, and the barriers are the mean of the two. Those planes leave no charge even where the cations' valences differ, so any electron gas is left out.", "definitions": "The barrier for electrons is the second layer's conduction edge less the first's, and that for holes is the first's valence edge less the second's. Of the four methods, the last is the result, and the only one that the check against measurements speaks of. The substrate only sets the lattice in the plane. Strain is positive under tension, against a lattice that in an alloy is interpolated linearly between calculated ones.", "barriers_from_the_first_layer_into_the_second_eV": {"r²SCAN": {"electrons": -0.497, "holes": -0.421}, "HSE06": {"electrons": -0.85, "holes": -0.655}, "dielectric-dependent hybrid": {"electrons": -0.871, "holes": -0.713}, "that hybrid with spin–orbit coupling": {"electrons": -1.052, "holes": -0.704}}, "calculated_alignment": "straddling (type I)", "layers": [{"material": "LaScO₃", "is_an_ordered_model_of_an_alloy": false, "strains_along_the_cell_vectors_in_the_plane_percent": [1.67, 1.67], "principal_strains_in_the_plane_percent": [1.67, 1.67], "strain_along_the_growth_percent": -1.4, "mean_bonds_A": {"Sc–O": 2.121}, "mean_B_O_B_angles_degrees": {"in the plane": 149.7, "across the plane": 145.5}, "electronic_permittivity_r2scan": 4.63, "share_of_exact_exchange": 0.216, "orbitals_of_the_edges_r2scan": {"valence": {"O 2p": 0.976, "La 5p": 0.006, "La 5d": 0.01}, "conduction": {"O 2p": 0.02, "Sc 3d": 0.629, "La 5d": 0.094, "La 4f": 0.256}}, "gap_eV": {"r²SCAN": 4.346, "HSE06": 5.677, "dielectric-dependent hybrid": 6.074, "that hybrid with spin–orbit coupling": 6.066}, "structure_before_relaxing_A": {"symbols": ["O", "O", "O", "O", "O", "O", "O", "O", "O", "O", "O", "O", "Sc", "Sc", "Sc", "Sc", "La", "La", "La", "La"], "cell": [[5.829, 0.0, 0.0], [0.0, 5.829, 0.0], [0.0, 0.0, 8.026624]], "positions": [[1.311525, 1.602975, -0.200683], [4.226025, 1.311525, 0.200683], [1.602975, 4.517475, -0.200683], [4.517475, 4.226025, 0.200683], [0.291425, 0.0, 2.006656], [2.623075, 2.9145, 2.006656], [1.311525, 1.602975, 4.213994], [4.226025, 1.311525, 3.812629], [1.602975, 4.517475, 4.213994], [4.517475, 4.226025, 3.812629], [-0.291425, 0.0, 6.019968], [3.205925, 2.9145, 6.019968], [0.0, 0.0, 0.0], [2.9145, 2.9145, 0.0], [0.0, 0.0, 4.013312], [2.9145, 2.9145, 4.013312], [2.9145, 0.0, 2.006656], [0.0, 2.9145, 2.006656], [2.9145, 0.0, 6.019968], [0.0, 2.9145, 6.019968]]}, "structure_after_relaxing_A": {"symbols": ["O", "O", "O", "O", "O", "O", "O", "O", "O", "O", "O", "O", "Sc", "Sc", "Sc", "Sc", "La", "La", "La", "La"], "cell": [[5.829, 0.0, 0.0], [0.0, 5.829, 0.0], [0.0, 0.0, 7.993302]], "positions": [[1.201143, 1.724147, 7.576118], [4.115643, 1.190353, 0.417184], [1.713357, 4.638647, 7.576118], [4.627857, 4.104853, 0.417184], [0.588472, 0.199642, 1.998326], [2.326028, 3.114142, 1.998326], [1.201143, 1.724147, 4.413835], [4.115643, 1.190353, 3.579467], [1.713357, 4.638647, 4.413835], [4.627857, 4.104853, 3.579467], [5.240528, -0.199642, 5.994977], [3.502972, 2.714858, 5.994977], [0.0, 0.0, 0.0], [2.9145, 2.9145, 0.0], [0.0, -0.0, 3.996651], [2.9145, 2.9145, 3.996651], [2.962412, -0.245001, 1.998326], [-0.047912, 2.669499, 1.998326], [2.866588, 0.245001, 5.994977], [0.047912, 3.159501, 5.994977]]}}, {"material": "Sr₀.₅Pb₀.₅ZrO₃", "is_an_ordered_model_of_an_alloy": true, "strains_along_the_cell_vectors_in_the_plane_percent": [0.0, 0.0], "principal_strains_in_the_plane_percent": [-0.0, -0.0], "strain_along_the_growth_percent": -0.02, "mean_bonds_A": {"Zr–O": 2.104}, "mean_B_O_B_angles_degrees": {"in the plane": 156.7, "across the plane": 156.7}, "electronic_permittivity_r2scan": 5.03, "share_of_exact_exchange": 0.199, "orbitals_of_the_edges_r2scan": {"valence": {"O 2p": 0.769, "Pb 6s": 0.223}, "conduction": {"O 2s": 0.007, "O 2p": 0.017, "Zr 4d": 0.914, "Pb 6p": 0.059}}, "gap_eV": {"r²SCAN": 3.428, "HSE06": 4.171, "dielectric-dependent hybrid": 4.491, "that hybrid with spin–orbit coupling": 4.31}, "structure_before_relaxing_A": {"symbols": ["O", "O", "O", "O", "O", "O", "O", "O", "O", "O", "O", "O", "Zr", "Zr", "Zr", "Zr", "Sr", "Pb", "Sr", "Pb"], "cell": [[5.829, 0.0, 0.0], [0.0, 5.829, 0.0], [0.0, 0.0, 8.243]], "positions": [[1.311525, 1.602975, -0.206086], [4.226025, 1.311525, 0.206086], [1.602975, 4.517475, -0.206086], [4.517475, 4.226025, 0.206086], [0.291434, 0.0, 2.06075], [2.623066, 2.9145, 2.06075], [1.311525, 1.602975, 4.327586], [4.226025, 1.311525, 3.915414], [1.602975, 4.517475, 4.327586], [4.517475, 4.226025, 3.915414], [-0.291434, 0.0, 6.18225], [3.205934, 2.9145, 6.18225], [0.0, 0.0, 0.0], [2.9145, 2.9145, 0.0], [0.0, 0.0, 4.1215], [2.9145, 2.9145, 4.1215], [2.9145, 0.0, 2.06075], [0.0, 2.9145, 2.06075], [2.9145, 0.0, 6.18225], [0.0, 2.9145, 6.18225]]}, "structure_after_relaxing_A": {"symbols": ["O", "O", "O", "O", "O", "O", "O", "O", "O", "O", "O", "O", "Zr", "Zr", "Zr", "Zr", "Sr", "Pb", "Sr", "Pb"], "cell": [[5.829, 0.0, 0.0], [0.0, 5.829, 0.0], [0.0, 0.0, 8.241311]], "positions": [[1.281213, 1.635212, 7.886947], [4.148702, 1.237045, 0.275885], [1.680298, 4.591955, 7.965426], [4.547787, 4.193788, 0.354364], [0.420765, 0.078386, 2.060328], [2.498506, 2.981388, 2.060328], [1.281213, 1.635212, 4.47502], [4.148702, 1.237045, 3.84477], [1.680298, 4.591955, 4.396541], [4.547787, 4.193788, 3.766291], [5.408235, -0.078386, 6.180983], [3.330494, 2.847612, 6.180983], [0.0, -0.0, -0.0], [2.9145, 2.9145, -0.0], [0.0, -0.0, 4.120655], [2.9145, 2.9145, 4.120655], [2.942526, -0.152872, 2.060328], [-0.050668, 2.826402, 2.060328], [2.886474, 0.152872, 6.180983], [0.050668, 3.002598, 6.180983]]}}], "superlattice": {"thicknesses_A": {"LaScO₃": 22.0, "Sr₀.₅Pb₀.₅ZrO₃": 26.8}, "atoms_held": [1, 3, 6, 8, 11, 14, 17, 20, 23, 26, 29, 31, 34, 36, 39, 42, 45, 48, 51, 53, 56, 59, 63, 66, 70, 73, 76, 79, 82, 85, 89, 92, 95, 98, 102, 105, 108, 111, 115, 118], "structure_before_relaxing_A": {"symbols": ["O", "O", "O", "O", "O", "O", "O", "O", "O", "O", "O", "O", "O", "O", "O", "O", "O", "O", "O", "O", "O", "O", "O", "O", "O", "O", "O", "O", "O", "O", "O", "O", "O", "Sc", "Sc", "Sc", "Sc", "Sc", "Sc", "Sc", "Sc", "Sc", "Sc", "Sc", "La", "La", "La", "La", "La", "La", "La", "La", "La", "La", "La", "O", "O", "O", "O", "O", "O", "O", "O", "O", "O", "O", "O", "O", "O", "O", "O", "O", "O", "O", "O", "O", "O", "O", "O", "O", "O", "O", "O", "O", "O", "O", "O", "O", "O", "O", "O", "O", "O", "O", "Zr", "Zr", "Zr", "Zr", "Zr", "Zr", "Zr", "Zr", "Zr", "Zr", "Zr", "Zr", "Zr", "Sr", "Sr", "Sr", "Pb", "Pb", "Pb", "Sr", "Sr", "Sr", "Sr", "Pb", "Pb", "Pb"], "cell": [[5.829, 0.0, 0.0], [0.0, 5.829, 0.0], [0.0, 0.0, 48.765841]], "positions": [[1.201143, 1.724147, 48.348657], [1.201143, 1.724147, 7.576118], [1.201143, 1.724147, 15.56942], [4.115643, 1.190353, 8.410486], [4.115643, 1.190353, 16.403788], [1.713357, 4.638647, 48.348657], [1.713357, 4.638647, 7.576118], [1.713357, 4.638647, 15.56942], [4.627857, 4.104853, 8.410486], [4.627857, 4.104853, 16.403788], [0.588472, 0.199642, 1.998326], [0.588472, 0.199642, 9.991628], [0.588472, 0.199642, 17.98493], [2.326028, 3.114142, 1.998326], [2.326028, 3.114142, 9.991628], [2.326028, 3.114142, 17.98493], [1.201143, 1.724147, 4.413835], [1.201143, 1.724147, 12.407137], [1.201143, 1.724147, 20.400439], [4.115643, 1.190353, 3.579467], [4.115643, 1.190353, 11.572769], [4.115643, 1.190353, 19.566071], [1.713357, 4.638647, 4.413835], [1.713357, 4.638647, 12.407137], [1.713357, 4.638647, 20.400439], [4.627857, 4.104853, 3.579467], [4.627857, 4.104853, 11.572769], [4.627857, 4.104853, 19.566071], [5.240528, 5.629358, 5.994977], [5.240528, 5.629358, 13.988279], [3.502972, 2.714858, 5.994977], [3.502972, 2.714858, 13.988279], [3.502972, 2.714858, 21.981581], [-0.0, 0.0, -0.0], [-0.0, 0.0, 7.993302], [-0.0, 0.0, 15.986604], [2.9145, 2.9145, 7.993302], [2.9145, 2.9145, 15.986604], [-0.0, 0.0, 3.996651], [-0.0, 0.0, 11.989953], [-0.0, 0.0, 19.983255], [2.9145, 2.9145, 3.996651], [2.9145, 2.9145, 11.989953], [2.9145, 2.9145, 19.983255], [2.962412, 5.583999, 1.998326], [2.962412, 5.583999, 9.991628], [2.962412, 5.583999, 17.98493], [5.781088, 2.669499, 1.998326], [5.781088, 2.669499, 9.991628], [5.781088, 2.669499, 17.98493], [2.866588, 0.245001, 5.994977], [2.866588, 0.245001, 13.988279], [0.047912, 3.159501, 5.994977], [0.047912, 3.159501, 13.988279], [0.047912, 3.159501, 21.981581], [1.281213, 1.635212, 23.687544], [1.281213, 1.635212, 31.928855], [1.281213, 1.635212, 40.170166], [4.148702, 1.237045, 24.317793], [4.148702, 1.237045, 32.559104], [4.148702, 1.237045, 40.800415], [4.148702, 1.237045, 0.275885], [1.680298, 4.591955, 23.766023], [1.680298, 4.591955, 32.007334], [1.680298, 4.591955, 40.248645], [4.547787, 4.193788, 24.396272], [4.547787, 4.193788, 32.637583], [4.547787, 4.193788, 40.878894], [4.547787, 4.193788, 0.354364], [0.420765, 0.078386, 26.102236], [0.420765, 0.078386, 34.343547], [0.420765, 0.078386, 42.584858], [2.498506, 2.981388, 26.102236], [2.498506, 2.981388, 34.343547], [2.498506, 2.981388, 42.584858], [1.281213, 1.635212, 28.516928], [1.281213, 1.635212, 36.758239], [1.281213, 1.635212, 44.99955], [4.148702, 1.237045, 27.886678], [4.148702, 1.237045, 36.127989], [4.148702, 1.237045, 44.3693], [1.680298, 4.591955, 28.438449], [1.680298, 4.591955, 36.67976], [1.680298, 4.591955, 44.921071], [4.547787, 4.193788, 27.808199], [4.547787, 4.193788, 36.04951], [4.547787, 4.193788, 44.290821], [5.408235, 5.750614, 21.98158], [5.408235, 5.750614, 30.222891], [5.408235, 5.750614, 38.464202], [5.408235, 5.750614, 46.705513], [3.330494, 2.847612, 30.222891], [3.330494, 2.847612, 38.464202], [3.330494, 2.847612, 46.705513], [0.0, 0.0, 24.041908], [0.0, 0.0, 32.283219], [0.0, 0.0, 40.52453], [2.9145, 2.9145, 24.041908], [2.9145, 2.9145, 32.283219], [2.9145, 2.9145, 40.52453], [2.9145, 2.9145, 0.0], [0.0, 0.0, 28.162563], [0.0, 0.0, 36.403874], [0.0, 0.0, 44.645185], [2.9145, 2.9145, 28.162563], [2.9145, 2.9145, 36.403874], [2.9145, 2.9145, 44.645185], [2.942526, 5.676128, 26.102236], [2.942526, 5.676128, 34.343547], [2.942526, 5.676128, 42.584858], [5.778332, 2.826402, 26.102236], [5.778332, 2.826402, 34.343547], [5.778332, 2.826402, 42.584858], [2.886474, 0.152872, 21.98158], [2.886474, 0.152872, 30.222891], [2.886474, 0.152872, 38.464202], [2.886474, 0.152872, 46.705513], [0.050668, 3.002598, 30.222891], [0.050668, 3.002598, 38.464202], [0.050668, 3.002598, 46.705513]]}, "structure_after_relaxing_A": {"symbols": ["O", "O", "O", "O", "O", "O", "O", "O", "O", "O", "O", "O", "O", "O", "O", "O", "O", "O", "O", "O", "O", "O", "O", "O", "O", "O", "O", "O", "O", "O", "O", "O", "O", "Sc", "Sc", "Sc", "Sc", "Sc", "Sc", "Sc", "Sc", "Sc", "Sc", "Sc", "La", "La", "La", "La", "La", "La", "La", "La", "La", "La", "La", "O", "O", "O", "O", "O", "O", "O", "O", "O", "O", "O", "O", "O", "O", "O", "O", "O", "O", "O", "O", "O", "O", "O", "O", "O", "O", "O", "O", "O", "O", "O", "O", "O", "O", "O", "O", "O", "O", "O", "Zr", "Zr", "Zr", "Zr", "Zr", "Zr", "Zr", "Zr", "Zr", "Zr", "Zr", "Zr", "Zr", "Sr", "Sr", "Sr", "Pb", "Pb", "Pb", "Sr", "Sr", "Sr", "Sr", "Pb", "Pb", "Pb"], "cell": [[5.829, 0.0, 0.0], [0.0, 5.829, 0.0], [0.0, 0.0, 48.765841]], "positions": [[1.224575, 1.731203, 48.525188], [1.201143, 1.724147, 7.576118], [1.197143, 1.725972, 15.564659], [4.115643, 1.190353, 8.410486], [4.108924, 1.185979, 16.40195], [1.803778, 4.702165, 48.522306], [1.713357, 4.638647, 7.576118], [1.711708, 4.640207, 15.569409], [4.627857, 4.104853, 8.410486], [4.62477, 4.107838, 16.412487], [0.562094, 0.187895, 2.005823], [0.588472, 0.199642, 9.991628], [0.582208, 0.203624, 17.982235], [2.352097, 3.089303, 2.009742], [2.326028, 3.114142, 9.991628], [2.332226, 3.101701, 17.977116], [1.202619, 1.729142, 4.40532], [1.201143, 1.724147, 12.407137], [1.152837, 1.744534, 20.361142], [4.124311, 1.202722, 3.588919], [4.115643, 1.190353, 11.572769], [4.114488, 1.20595, 19.56628], [1.722706, 4.646425, 4.408882], [1.713357, 4.638647, 12.407137], [1.620234, 4.56175, 20.350259], [4.633651, 4.101965, 3.596805], [4.627857, 4.104853, 11.572769], [4.595832, 4.115573, 19.606645], [5.240623, 5.62908, 5.99848], [5.240528, 5.629358, 13.988279], [3.50402, 2.714869, 6.000575], [3.502972, 2.714858, 13.988279], [3.459786, 2.799432, 22.019009], [0.041701, -0.063755, -0.022144], [0.0, 0.0, 7.993302], [-0.003438, 0.004419, 15.987011], [2.9145, 2.9145, 7.993302], [2.91279, 2.913505, 15.987152], [-0.003816, -0.006194, 4.000157], [0.0, 0.0, 11.989953], [0.003346, 0.008603, 19.973196], [2.92503, 2.927793, 4.014061], [2.9145, 2.9145, 11.989953], [2.880684, 2.898269, 19.975973], [2.947157, 5.627855, 1.997938], [2.962412, 5.583999, 9.991628], [2.959187, 5.58353, 17.992814], [5.780784, 2.646002, 2.010626], [5.781088, 2.669499, 9.991628], [5.776439, 2.679788, 17.999463], [2.86798, 0.246926, 6.000107], [2.866588, 0.245001, 13.988279], [0.048572, 3.158014, 5.997023], [0.047912, 3.159501, 13.988279], [0.037184, 3.185774, 21.890198], [1.220303, 1.66766, 23.610076], [1.281213, 1.635212, 31.928855], [1.275579, 1.644884, 40.167085], [4.07943, 1.179335, 24.33275], [4.148702, 1.237045, 32.559104], [4.166896, 1.263199, 40.809226], [4.173342, 1.296051, 0.440332], [1.592213, 4.515416, 23.655089], [1.680298, 4.591955, 32.007334], [1.677292, 4.601605, 40.24538], [4.559442, 4.150973, 24.333377], [4.547787, 4.193788, 32.637583], [4.52278, 4.222905, 40.86757], [4.56564, 4.186054, 0.458181], [0.411013, -0.153558, 26.091549], [0.420765, 0.078386, 34.343547], [0.423055, 0.158786, 42.581339], [2.532088, 3.0276, 26.093862], [2.498506, 2.981388, 34.343547], [2.485311, 2.970599, 42.573418], [1.313445, 1.58937, 28.493953], [1.281213, 1.635212, 36.758239], [1.303027, 1.632248, 44.945247], [4.13709, 1.21501, 27.909074], [4.148702, 1.237045, 36.127989], [4.207042, 1.306593, 44.310427], [1.642123, 4.545275, 28.47113], [1.680298, 4.591955, 36.67976], [1.701199, 4.619864, 44.884709], [4.531714, 4.199027, 27.828083], [4.547787, 4.193788, 36.04951], [4.496077, 4.259717, 44.316511], [5.346743, 5.639667, 22.029694], [5.407628, 5.696955, 30.219691], [5.408235, 5.750614, 38.464202], [5.431945, 6.036812, 46.697745], [3.338826, 2.855519, 30.223319], [3.330494, 2.847612, 38.464202], [3.27524, 2.779289, 46.699903], [-0.034168, 0.070413, 24.02076], [0.0, 0.0, 32.283219], [-0.00194, -0.018723, 40.519793], [2.908074, 2.908728, 24.014585], [2.9145, 2.9145, 32.283219], [2.916367, 2.922543, 40.523349], [2.903667, 2.938295, -0.036137], [-0.005676, 0.040258, 28.169017], [0.0, 0.0, 36.403874], [0.008994, -0.059797, 44.646395], [2.912773, 2.909869, 28.164207], [2.9145, 2.9145, 36.403874], [2.914907, 2.919114, 44.616242], [2.94223, 5.677453, 26.134319], [2.942526, 5.676128, 34.343547], [2.946624, 5.689104, 42.581703], [5.799796, 3.097538, 26.093221], [5.778332, 2.826402, 34.343547], [5.785018, 2.690761, 42.588878], [2.864268, 0.183986, 21.929014], [2.883791, 0.149919, 30.223779], [2.886474, 0.152872, 38.464202], [2.899355, 0.135528, 46.667354], [0.046833, 3.071397, 30.221827], [0.050668, 3.002598, 38.464202], [0.0236, 2.659345, 46.702058]]}}, "run_times": ["r²SCAN relaxation of a strained layer in the DFT code, 4 runs (20 atoms): 25 to 62 s each on 16 vCPUs (AMD EPYC, Intel Xeon).", "r²SCAN bands and permittivity of a strained layer in the DFT code, 2 runs (20 atoms): 54 to 75 s each on 16 vCPUs (AMD EPYC).", "r²SCAN, HSE06, dielectric-dependent hybrid and spin–orbit levels of a strained layer in the DFT code, 2 runs (20 atoms): 150 to 163 s each on 16 vCPUs (AMD EPYC).", "r²SCAN relaxation of the superlattice (120 atoms): 350 s on 16 vCPUs (AMD EPYC)."]}